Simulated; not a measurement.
{"formula": "MnNb2Se4", "space_group": "C2/m", "property": "relaxed structure and formation energy", "method": {"name": "r²SCAN", "program": "dft", "known_error": "On magnetic metals in our tests, it missed measured formation enthalpies by 0.08 eV per atom and volumes by 2% on average."}, "notes": ["A learned potential took the relaxation's first steps, and DFT finished it. No distortion of lower symmetry was looked for, except any that an order of spins or orbitals brings, so the crystal may be unstable against one.", "The hull is built from a list of measured and predicted phases of these elements, in the same method. Most of those were relaxed by a learned potential and then loosely by DFT, which in a few left the potential's cell as it was.", "In our tests the cohesive energies of 22 transition metals missed by 0.4 eV per atom on average, and a compound carries its elements' errors in proportion.", "The states at the Fermi level are averaged over about 0.1 eV.", "A label such as Se1 counts that element's sites, in the structure's order.", "The formation energy is relative to antiferromagnetic δ-Mn (lower in r²SCAN than its usual form), bcc Nb and trigonal Se.", "Our list of phases has no other structure of this formula, so none was compared.", "Without a U, r²SCAN can turn an insulating sulfide or selenide with moments into a metal, as r²SCAN did GaV₄S₈ in our tests, though most such metals had no gap in HSE06 either.", "r²SCAN can give a metal moments that are too large, or that the real one lacks, and can choose the wrong order."], "structure": {"cell": {"a": 14.09, "b": 3.565, "c": 6.341, "beta": 115.94}, "sites": [["Mn", "2a", 0, 0, 0], ["Nb", "4i", 0.2545, 0, 0.3173], ["Se", "4i", 0.1063, 0, 0.456], ["Se", "4i", 0.3597, 0, 0.0211]], "relaxed_in": "r²SCAN", "before_relaxation": {"source": "a calculated one from the Alexandria database", "space_group": "C2/m", "cell": {"a": 14.057, "b": 3.547, "c": 6.386, "beta": 116.21}, "sites": [["Mn", "2a", 0, 0, 0], ["Nb", "4i", 0.2544, 0, 0.3157], ["Se", "4i", 0.1037, 0, 0.4507], ["Se", "4i", 0.361, 0, 0.0258]]}}, "values": {"formation_energy_eV_per_atom": -0.999, "energy_above_hull_meV_per_atom": 21, "cohesive_energy_eV_per_atom": 4.74, "band_gap_eV": 0.0, "states_at_fermi_level_per_eV_per_atom": 0.25, "unenhanced_sommerfeld_coefficient_mJ_per_K2_per_mol_of_atoms": 0.59, "density_g_per_cm3": 6.46, "volume_Å3_per_atom": 20.46, "magnetic_order": "antiferromagnetic", "kind_of_order_is_decided_in_this_method": true, "net_moment_μB_per_formula_unit": 0.0, "dimensions_of_bonding": 3, "is_polar": false, "nearest_neighbours_Å": {"Nb–Se": 2.57, "Mn–Se": 2.61}, "neighbours": {"Mn": "6 Se (2 at 2.61 and 4 at 2.71 Å) and 2 Nb at 3.26 Å [MnSe₆ octahedron, angles 82 to 98°]", "Nb": "6 Se at 2.57 to 2.86 Å, 2 Nb at 2.97 Å and 1 Mn at 3.26 Å [NbSe₆ octahedron, uneven bonds, angles 77 to 110°]", "Se1": "3 Nb (2 at 2.57 and 1 at 2.60 Å) and 1 Mn at 2.61 Å", "Se2": "2 Mn at 2.71 Å and 3 Nb (2 at 2.71 and 1 at 2.86 Å)"}, "shortest_distances_of_other_pairs_Å": {"Mn–Mn": 3.56}, "lowest_mixture_of_other_formulas": [{"formula": "MnNb3Se6", "space_group": "P6_322", "share_of_atoms": 0.476, "formation_energy_eV_per_atom": -1.047, "structure_is_from": "the Materials Project"}, {"formula": "Nb3Se4", "space_group": "P6_3/m", "share_of_atoms": 0.333, "formation_energy_eV_per_atom": -1.028, "structure_is_from": "the Materials Project"}, {"formula": "MnSe", "space_group": "F-43m", "share_of_atoms": 0.191, "formation_energy_eV_per_atom": -0.94, "structure_is_from": "the Materials Project"}], "energy_above_that_mixture_meV_per_atom": 21}, "notes_on_the_results": {"notes": ["The MnSe in the mixture lies 40 meV per atom below its usual form, which is in space group Fm-3m (COD 1541251).", "The relaxed crystal is itself among the listed phases, one built by analogy with a form of Nb₂VSe₄.", "It has no gap, as the valence and conduction bands overlap, by at least 0.23 eV."]}, "run_times": {"relaxation_and_ground_state": ["The learned potential PET-OMat, first guess at the structure, which DFT may not use (7 atoms): 9 s on 4 vCPUs (AMD EPYC).", "r²SCAN single point, 2 runs (7 atoms, spin-polarised): 35 s (64 k-points) and 72 s (288 k-points, light settings) on 4 vCPUs (Intel Xeon).", "r²SCAN single point, 16 runs (spin-polarised): from 11 s (7 atoms, 384 k-points, light settings) to 3.2 min (14 atoms, 384 k-points) on 16 vCPUs, summing to 13 min.", "r²SCAN relaxation, 2 runs (spin-polarised, 7 steps): 1.8 min (7 atoms, 288 k-points) and 3.7 min (14 atoms, 150 k-points) on 16 vCPUs (Intel Xeon).", "r²SCAN single point with band energies, 3 runs (14 atoms, 384 k-points, spin-polarised): from 77 s (bands at 11 k-points) to 1.9 min (bands at 236 k-points) on 16 vCPUs (AMD EPYC), summing to 4.6 min.", "Together these used 6.3 vCPU-hours."]}}